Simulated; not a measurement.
{"formula": "Mg5Pt6Zn", "space_group": "Immm", "property": "relaxed structure and formation energy", "method": {"name": "r²SCAN", "program": "our DFT code", "known_error": "On alloys and other crystals with few anions or none in our tests, it missed measured formation enthalpies by 0.05 eV per atom and volumes by 1.5% on average. Its competing phases and elements may have used any of our builds. Put on one zero, their energies agreed within 0.13 meV per atom in nine of ten, but about one magnetic run in fifty ended in another state."}, "notes": ["A learned potential took the relaxation's first steps, and DFT finished it. No distortion of lower symmetry was looked for, except any that an order of spins or orbitals brings, so the crystal may be unstable against one.", "The values with spin–orbit coupling rest on a further run, with no atom moved. All the others leave it out. In our tests on six compounds, our DFT code and VASP differed by 0.01 eV per atom on average in the coupling's effect on the formation energy.", "The hull is built from a list of measured and predicted phases of these elements, in the same method. Most of those were relaxed by a learned potential and then loosely by DFT, which in a few left the potential's cell as it was.", "In our tests the cohesive energies of 22 transition metals missed by 0.4 eV per atom on average, and a compound carries its elements' errors in proportion.", "The states at the Fermi level are averaged over about 0.1 eV.", "A label such as Mg1 counts that element's sites, in the structure's order.", "The formation energy is relative to hcp Mg, fcc Pt and hcp Zn."], "values": {"formation_energy_eV_per_atom": -0.841, "energy_above_hull_meV_per_atom": 28, "cohesive_energy_eV_per_atom": 4.52, "band_gap_eV": 0.0, "states_at_fermi_level_per_eV_per_atom": 0.28, "unenhanced_sommerfeld_coefficient_mJ_per_K2_per_mol_of_atoms": 0.66, "density_g_per_cm3": 12.35, "volume_Å3_per_atom": 15.21, "magnetic_order": "none", "formation_energy_with_spin_orbit_eV_per_atom": -0.799, "band_gap_with_spin_orbit_eV": 0.0, "states_at_fermi_level_with_spin_orbit_per_eV_per_atom": 0.29, "dimensions_of_bonding": 3, "is_polar": false, "nearest_neighbours_Å": {"Pt–Zn": 2.66, "Mg–Pt": 2.68}, "neighbours": {"Mg1": "8 Pt (4 at 2.68 and 4 at 2.73 Å), 2 Zn at 2.99 Å and 4 Mg at 3.19 Å", "Mg2": "8 Pt (4 at 2.70 and 4 at 2.72 Å) and 4 Mg (2 at 2.99 and 2 at 3.17 Å)", "Mg3": "8 Pt (6 at 2.72 and 2 at 2.73 Å) and 6 Mg (2 at 2.99, 2 at 3.17 and 2 at 3.19 Å)", "Pt1": "2 Zn at 2.69 Å, 6 Mg (4 at 2.72 and 2 at 2.73 Å) and 6 Pt (1 at 2.92, 1 at 3.05 and 4 at 3.16 Å)", "Pt2": "1 Zn at 2.66 Å, 7 Mg at 2.68 to 2.73 Å and 6 Pt at 2.95 to 3.25 Å", "Zn": "8 Pt (4 at 2.66 and 4 at 2.69 Å) and 2 Mg at 2.99 Å"}, "lowest_mixture_of_other_formulas": [{"formula": "Mg3Pt4Zn", "space_group": "I4/mmm", "share_of_atoms": 0.667, "formation_energy_eV_per_atom": -0.847, "structure_is_from": "Alexandria"}, {"formula": "MgPt", "space_group": "P4/mmm", "share_of_atoms": 0.333, "formation_energy_eV_per_atom": -0.912, "structure_is_by_analogy": true}], "energy_above_that_mixture_meV_per_atom": 28}, "structure": {"cell": {"a": 4.515, "b": 5.972, "c": 13.535}, "sites": [["Mg", "2a", 0, 0, 0], ["Mg", "4i", 0, 0, 0.3306], ["Mg", "4j", 0.5, 0, 0.1666], ["Pt", "4h", 0, 0.2443, 0.5], ["Pt", "8l", 0, 0.2531, 0.1637], ["Zn", "2d", 0.5, 0, 0.5]], "relaxed_in": "r²SCAN", "before_relaxation": {"source": "a calculated one from the Alexandria database", "space_group": "Immm", "cell": {"a": 4.564, "b": 5.993, "c": 13.733}, "sites": [["Mg", "2a", 0, 0, 0], ["Mg", "4i", 0, 0, 0.3308], ["Mg", "4j", 0.5, 0, 0.1668], ["Pt", "4h", 0, 0.245, 0.5], ["Pt", "8l", 0, 0.2526, 0.1639], ["Zn", "2d", 0.5, 0, 0.5]]}}, "notes_on_the_results": {"notes": ["Another structure of this formula, one built by analogy with a form of Mg₅Pt₆Cd, in space group Cmmm, lies 27 meV per atom below the crystal. That structure has a formation energy of −0.868 eV per atom and 15.2 Å³ per atom, and is listed with 12 atoms in its primitive cell. On its own mesh of k-points, that structure's gap is zero in r²SCAN.", "No lower state came from starting with parallel spins."]}, "run_times": {"relaxation_and_ground_state": ["The learned potential PET-MAD, first guess at the structure, which DFT may not use (12 atoms): 16 s on 4 vCPUs (AMD EPYC).", "Our DFT code, r²SCAN single point, 5 runs (12 atoms): from 11 s (200 k-points, spin-polarised, light settings) to 33 s (480 k-points) on 4 vCPUs, summing to 98 s.", "Our DFT code, r²SCAN relaxation, 2 runs (12 atoms): 15 s (192 k-points, 6 steps) and 34 s (480 k-points, 4 steps) on 16 vCPUs.", "Our DFT code, r²SCAN single point with band energies (12 atoms, 240 k-points, bands at 220 k-points): 17 s on 16 vCPUs (Intel Xeon).", "Our DFT code, r²SCAN single point with density of states (12 atoms, 135 k-points, 1,080-point k-mesh for the density of states): 11 s on 16 vCPUs (AMD EPYC).", "Our DFT code, r²SCAN+SOC single point with density of states (12 atoms, 135 k-points, 1,080-point k-mesh for the density of states): 35 s on 16 vCPUs (AMD EPYC).", "Together these used 37 vCPU-minutes."]}}